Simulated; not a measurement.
{"series": "Core levels of the products of the adsorption of the compounds MMe3 on bare β-Si₃N₄(10-10)", "what_changes": "the central atom M", "about": "These values are gathered from the members' own records, and the series may have further members that aren't given here. A pair of members is compared in the methods that have both. The methods disagree on it if two put it in opposite orders, each by more than any stated margin, and it's otherwise too close to tell if one is within that margin. Signs are counted likewise. A percentage is null where the mean size is within the margin. Agreement between methods doesn't show that they're right.", "quantities": [{"quantity": "shift of the named atom's line from the free molecule's, in eV", "methods_and_checks": ["Plane-wave PAW DFT in VASP 6.6.1, as the difference of total energies with and without a core hole, corrected on a surface for the hole's periodic images. Each functional takes the same structure, which r²SCAN+rVV10 in our DFT code relaxed, mostly from a learned potential's proposal. Each element's binding energies are tied to one measured line, so the functionals' agreement on their size shows little, and it's their changes between members that test them. The runs have a frozen core, and on our test molecules r²SCAN's 2p shifts of Al, Si, P and S were on average 6 to 7% larger than all-electron PySCF's, by up to 0.6 eV, and some metals' were off by as large a share or more. A small shift whose initial- and final-state parts nearly cancel can be off by a larger one. A member with unlike atoms of an element gives the sort that its note names. Unless the quantity names an element, that atom can be of another element from one member to the next, as the one that binds comes first. Outside metals each face has its own zero, its vacuum level, so a change of binding energy between faces includes that of their potentials, and spectra wouldn't show it as it stands. Members can differ in their site and coverage, and their own records have the known errors."], "members": [{"member": "AlMe3", "note": "2p3/2 of Al in CH3Al, bonded to C, and to 3 N of the surface; counted from free AlMe3's Al bonded to 3 C; its sort is unchecked against measurements", "r²SCAN": 0.27, "HSE06": 0.27, "PBEsol": 0.17}, {"member": "GaMe3", "note": "2p3/2 of Ga in CH3Ga, bonded to C, and to 2 N of the surface; counted from free GaMe3's Ga bonded to 3 C; its sort is unchecked against measurements", "r²SCAN": 0.68, "HSE06": 0.75, "PBEsol": 0.61}, {"member": "InMe3", "note": "3d5/2 of In in CH3In, bonded to C, and to 2 N of the surface; counted from free InMe3's In bonded to 3 C; its sort is unchecked against measurements", "r²SCAN": 0.96, "HSE06": 1.03, "PBEsol": 0.86}], "agreement": {"margin": 0.1, "all methods": {"on_each_member's_sign": {"agree": 3, "disagree": 0}, "on_each_pair's_order": {"agree": 3, "disagree": 0}}, "HSE06 against r²SCAN": {"on_each_member's_sign": {"agree": 3, "disagree": 0}, "on_each_pair's_order": {"agree": 3, "disagree": 0}, "mean_difference": 0.0467, "mean_absolute_difference_as_percent_of_the_mean_size": 7.3, "mean_absolute_difference_in_changes_between_members_as_percent_of_their_mean_size": 10.1}, "PBEsol against r²SCAN": {"on_each_member's_sign": {"agree": 3, "disagree": 0}, "on_each_pair's_order": {"agree": 3, "disagree": 0}, "mean_difference": -0.09, "mean_absolute_difference_as_percent_of_the_mean_size": 14.1, "mean_absolute_difference_in_changes_between_members_as_percent_of_their_mean_size": 4.3}}}, {"quantity": "C 1s binding energy from the clean face's vacuum level, in eV", "methods_and_checks": ["Plane-wave PAW DFT in VASP 6.6.1, as the difference of total energies with and without a core hole, corrected on a surface for the hole's periodic images. Each functional takes the same structure, which r²SCAN+rVV10 in our DFT code relaxed, mostly from a learned potential's proposal. Each element's binding energies are tied to one measured line, so the functionals' agreement on their size shows little, and it's their changes between members that test them. The runs have a frozen core, and on our test molecules r²SCAN's 2p shifts of Al, Si, P and S were on average 6 to 7% larger than all-electron PySCF's, by up to 0.6 eV, and some metals' were off by as large a share or more. A small shift whose initial- and final-state parts nearly cancel can be off by a larger one. A member with unlike atoms of an element gives the sort that its note names. Unless the quantity names an element, that atom can be of another element from one member to the next, as the one that binds comes first. Outside metals each face has its own zero, its vacuum level, so a change of binding energy between faces includes that of their potentials, and spectra wouldn't show it as it stands. Members can differ in their site and coverage, and their own records have the known errors."], "members": [{"member": "AlMe3", "note": "1s of C in CH3, bonded to 3 H, and to Si of the surface; its sort is unchecked against measurements", "r²SCAN": 290.11, "HSE06": 290.16, "PBEsol": 290.17}, {"member": "GaMe3", "note": "1s of C in CH3, bonded to 3 H, and to Si of the surface; its sort is unchecked against measurements", "r²SCAN": 290.22, "HSE06": 290.27, "PBEsol": 290.27}, {"member": "InMe3", "note": "1s of C in CH3, bonded to 3 H, and to Si of the surface; its sort is unchecked against measurements", "r²SCAN": 290.34, "HSE06": 290.39, "PBEsol": 290.37}], "agreement": {"margin": 0.1, "all methods": {"on_each_member's_sign": {"agree": 3, "disagree": 0}, "on_each_pair's_order": {"agree": 1, "disagree": 0, "too_close_to_tell": 2}}, "HSE06 against r²SCAN": {"on_each_member's_sign": {"agree": 3, "disagree": 0}, "on_each_pair's_order": {"agree": 3, "disagree": 0}, "mean_difference": 0.05, "mean_absolute_difference_as_percent_of_the_mean_size": 0.0, "mean_absolute_difference_in_changes_between_members_as_percent_of_their_mean_size": 0.0}, "PBEsol against r²SCAN": {"on_each_member's_sign": {"agree": 3, "disagree": 0}, "on_each_pair's_order": {"agree": 1, "disagree": 0, "too_close_to_tell": 2}, "mean_difference": 0.0467, "mean_absolute_difference_as_percent_of_the_mean_size": 0.0, "mean_absolute_difference_in_changes_between_members_as_percent_of_their_mean_size": 13.0}}}, {"quantity": "shift from the substrate's own line, of a surface atom that the species has changed, in eV", "methods_and_checks": ["Plane-wave PAW DFT in VASP 6.6.1, as the difference of total energies with and without a core hole, corrected on a surface for the hole's periodic images. Each functional takes the same structure, which r²SCAN+rVV10 in our DFT code relaxed, mostly from a learned potential's proposal. Each element's binding energies are tied to one measured line, so the functionals' agreement on their size shows little, and it's their changes between members that test them. The runs have a frozen core, and on our test molecules r²SCAN's 2p shifts of Al, Si, P and S were on average 6 to 7% larger than all-electron PySCF's, by up to 0.6 eV, and some metals' were off by as large a share or more. A small shift whose initial- and final-state parts nearly cancel can be off by a larger one. A member with unlike atoms of an element gives the sort that its note names. Unless the quantity names an element, that atom can be of another element from one member to the next, as the one that binds comes first. Outside metals each face has its own zero, its vacuum level, so a change of binding energy between faces includes that of their potentials, and spectra wouldn't show it as it stands. Members can differ in their site and coverage, and their own records have the known errors."], "members": [{"member": "AlMe3", "note": "1s of surface N bonded to 2 Si, and to Al of the species; its sort is unchecked against measurements", "r²SCAN": -0.97, "HSE06": -0.99, "PBEsol": -0.94}, {"member": "GaMe3", "note": "1s of surface N bonded to 2 Si, and to Ga of the species; its sort is unchecked against measurements", "r²SCAN": -0.84, "HSE06": -0.83, "PBEsol": -0.79}, {"member": "InMe3", "note": "1s of surface N bonded to 2 Si, and to In of the species; its sort is unchecked against measurements", "r²SCAN": -1.09, "HSE06": -1.06, "PBEsol": -1.02}], "agreement": {"margin": 0.1, "all methods": {"on_each_member's_sign": {"agree": 3, "disagree": 0}, "on_each_pair's_order": {"agree": 2, "disagree": 0, "too_close_to_tell": 1}}, "HSE06 against r²SCAN": {"on_each_member's_sign": {"agree": 3, "disagree": 0}, "on_each_pair's_order": {"agree": 2, "disagree": 0, "too_close_to_tell": 1}, "mean_difference": 0.00667, "mean_absolute_difference_as_percent_of_the_mean_size": 2.1, "mean_absolute_difference_in_changes_between_members_as_percent_of_their_mean_size": 20.0}, "PBEsol against r²SCAN": {"on_each_member's_sign": {"agree": 3, "disagree": 0}, "on_each_pair's_order": {"agree": 2, "disagree": 0, "too_close_to_tell": 1}, "mean_difference": 0.05, "mean_absolute_difference_as_percent_of_the_mean_size": 5.2, "mean_absolute_difference_in_changes_between_members_as_percent_of_their_mean_size": 16.0}}}]}